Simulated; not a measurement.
{"formula": "CaRh3Si7", "space_group": "R-3c", "property": "relaxed structure and formation energy", "method": {"name": "r²SCAN", "program": "dft", "known_error": "On alloys and other crystals with few anions or none in our tests, it missed measured formation enthalpies by 0.05 eV per atom and volumes by 1.5% on average. Its competing phases and elements may have used any of our builds. Put on one zero, their energies agreed within 0.13 meV per atom in nine of ten, but about one magnetic run in fifty ended in another state."}, "notes": ["A learned potential took the relaxation's first steps, and DFT finished it. No distortion of lower symmetry was looked for, except any that an order of spins or orbitals brings, so the crystal may be unstable against one.", "The hull is built from a list of measured and predicted phases of these elements, in the same method. Most of those were relaxed by a learned potential and then loosely by DFT, which in a few left the potential's cell as it was.", "In our tests the cohesive energies of 22 transition metals missed by 0.4 eV per atom on average, and a compound carries its elements' errors in proportion.", "The states at the Fermi level are averaged over about 0.1 eV.", "A label such as Si1 counts that element's sites, in the structure's order.", "The formation energy is relative to fcc Ca, fcc Rh and diamond Si.", "Our list of phases has no other structure of this formula, so none was compared."], "values": {"formation_energy_eV_per_atom": -0.617, "energy_above_hull_meV_per_atom": 15, "cohesive_energy_eV_per_atom": 5.26, "band_gap_eV": 0.0, "states_at_fermi_level_per_eV_per_atom": 0.23, "unenhanced_sommerfeld_coefficient_mJ_per_K2_per_mol_of_atoms": 0.55, "density_g_per_cm3": 5.47, "volume_Å3_per_atom": 15.05, "magnetic_order": "none", "dimensions_of_bonding": 3, "is_polar": false, "nearest_neighbours_Å": {"Rh–Si": 2.43, "Ca–Rh": 3.07}, "neighbours": {"Ca": "6 Rh at 3.07 Å and 12 Si (6 at 3.11 and 6 at 3.19 Å)", "Rh": "7 Si at 2.43 to 2.52 Å and 2 Ca at 3.07 Å", "Si1": "3 Rh at 2.43 Å and 6 Si at 2.69 Å", "Si2": "3 Rh (1 at 2.44, 1 at 2.46 and 1 at 2.52 Å), 5 Si (2 at 2.57, 1 at 2.69 and 2 at 2.76 Å) and 2 Ca at 3.11 and 3.19 Å"}, "lowest_mixture_of_other_formulas": [{"formula": "CaRh2Si2", "space_group": "I4/mmm", "share_of_atoms": 0.455, "formation_energy_eV_per_atom": -1.046, "structure_is_from": "the Materials Project"}, {"formula": "Si", "share_of_atoms": 0.333}, {"formula": "Rh3Si4", "space_group": "Pnma", "share_of_atoms": 0.212, "formation_energy_eV_per_atom": -0.739, "structure_is_from": "the Materials Project"}], "energy_above_that_mixture_meV_per_atom": 15}, "structure": {"cell": {"a": 7.593, "c": 19.893}, "sites": [["Ca", "6b", 0, 0, 0], ["Rh", "18e", 0.3205, 0, 0.25], ["Si", "6a", 0, 0, 0.25], ["Si", "36f", 0.0122, 0.2012, 0.1372]], "relaxed_in": "r²SCAN", "before_relaxation": {"source": "a calculated one from the Alexandria database", "space_group": "R-3c", "cell": {"a": 7.622, "c": 20.081}, "sites": [["Ca", "6b", 0, 0, 0], ["Rh", "18e", 0.3197, 0, 0.25], ["Si", "6a", 0, 0, 0.25], ["Si", "36f", 0.0126, 0.2034, 0.1371]]}}, "notes_on_the_results": {"notes": ["The relaxed crystal is itself among the listed phases, one built by analogy with a form of CaIr₃Si₇.", "No moments survive from a start with parallel spins."]}, "run_times": {"relaxation_and_ground_state": ["The learned potential PET-MAD, first guess at the structure, which DFT may not use (22 atoms): 20 s on 4 vCPUs (AMD EPYC).", "r²SCAN single point, 2 runs (22 atoms): 12 s (3×3×3 k-mesh, spin-polarised) and 12 s (100 k-points, light settings) on 4 vCPUs (AMD EPYC).", "r²SCAN single point, 2 runs (22 atoms): 7 s (100 k-points, spin-polarised, light settings) and 15 s (320 k-points) on 16 vCPUs (AMD EPYC).", "r²SCAN relaxation (22 atoms, 5×5×5 k-mesh, 5 steps): 13 s on 16 vCPUs (AMD EPYC).", "r²SCAN single point with band energies (22 atoms, 162 k-points, bands at 101 k-points): 17 s on 16 vCPUs (AMD EPYC).", "Together these used 17 vCPU-minutes."]}}